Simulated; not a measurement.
{"formula": "BaLaBiCuO5", "space_group": "P4mm", "property": "orbital make-up of the electronic states", "method": {"name": "r²SCAN+U (U = 3 eV on Cu), with Löwdin's projections of the states", "program": "our DFT code", "known_error": "In our tests on eleven compounds of Cr to Ni, VASP's U, which acts on other orbitals than our DFT code's, gave the d states 1 to 9 points more of the valence edge, in one made the lowest empty state another band's, and moved the d states' centre up by up to 0.4 eV and the anion's p down by up to 0.6 in the five where those were compared, while another choice of orbitals often changes a share by 10 to 60% of itself."}, "notes": ["Our DFT code projects the states on free atoms' orbitals, made orthogonal by Löwdin's method, and our own script averages over energy, so counts and shares are approximate.", "A shell's centre is the mean energy of the middle 80% of its filled states, over all its element's atoms, and its marks are the means around their 10% and 90% points. Its count includes its share of the bonds, so a formally empty shell has one too.", "What a shell has below the lowest energy that is counted, as in the 2s bands of N, O and F, is left out, so its count can be short.", "Energies are from the valence-band top, and states are counted down to −12 eV, or −17 for Ba 5p and Bi 6s. A shell may have gaps between its marks, so its centre is a mean and needn't be a level. Weight in a distant band can pull a mark far out, and the centre too.", "The U lowers the filled states of the shell that it acts on and raises the empty ones, so these figures depend on its size.", "The shares of the highest filled and the lowest empty state are means over any states that are degenerate with them. Those within 0.3 eV can differ, since a flatter band nearby can outweigh that state.", "The rest of the states lies in shells that aren't named, such as most elements' outer s, or in no orbital, as between the atoms. Most metals' empty p shells aren't projected on, so their neighbours' counts and shares take in part of that weight.", "The empty d shell of Ba is projected on for the shares, and not for the counts.", "The d shells of Ba and La are wide enough to take in part of the neighbours' states, so their weight in the filled states can be too high.", "The f shell of La is empty in the free atom, so its count is mixed in from other states, and its weight in the filled states depends much on the projection.", "These states are calculated without spin–orbit coupling, which would split Ba 5p and Bi 6p.", "The remaining notes are on the crystal's structure and ground state.", "In our tests on ten oxides and oxychlorides of divalent Cu, the gap in r²SCAN with a U missed measured ones by 0.4 eV on average, and was from 1.0 too narrow to 0.4 too wide.", "r²SCAN+U can choose the wrong magnetic order, or give one to a crystal that really has none.", "Where Cu is beyond divalent, the gap and the moments can be false: r²SCAN with a U gave both to LaCuO₃, whose films are paramagnetic metals (Wang et al., arXiv:2504.07369, 2025)."], "caution": "The crystal's structure or ground state is in some doubt; see the notes after the results.", "structure": {"cell": {"a": 4.001, "c": 9.112}, "sites": [["Ba", "1a", 0, 0, 0], ["La", "1a", 0, 0, 0.3963], ["Bi", "1b", 0.5, 0.5, 0.673], ["Cu", "1b", 0.5, 0.5, 0.1936], ["O", "1b", 0.5, 0.5, 0.9348], ["O", "2c", 0.5, 0, 0.2195], ["O", "2c", 0.5, 0, 0.5579]], "relaxed_in": "r²SCAN+U (U = 3 eV on Cu)", "starting_structure": "a calculated one from the Alexandria database"}, "values": {"filled_shells": {"Ba 5p": {"electrons_per_atom": 5.9, "centre_eV": -11.86, "lower_mark_eV": -12.1, "upper_mark_eV": -11.3}, "La 5d": {"electrons_per_atom": 1.1, "centre_eV": -3.51, "lower_mark_eV": -5.4, "upper_mark_eV": -1.7}, "La 4f": {"electrons_per_atom": 0.2, "centre_eV": -2.36, "lower_mark_eV": -4.7, "upper_mark_eV": -1.0}, "Bi 6s": {"electrons_per_atom": 1.7, "centre_eV": -8.74, "lower_mark_eV": -10.8, "upper_mark_eV": -0.7}, "Bi 6p": {"electrons_per_atom": 1.4, "centre_eV": -4.3, "lower_mark_eV": -5.2, "upper_mark_eV": -2.3}, "Cu 3d": {"electrons_per_atom": 9.2, "centre_eV": -4.22, "lower_mark_eV": -5.7, "upper_mark_eV": -2.1}, "O 2p": {"electrons_per_atom": 5.0, "centre_eV": -2.73, "lower_mark_eV": -5.2, "upper_mark_eV": -1.2}}, "shares_within_0.3_eV_of_the_valence_band_top_percent": {"O 2p": 74, "Bi 6s": 13, "Cu 3d": 6, "La 5d": 1, "La 4f": 1, "Ba 5d": 1, "Bi 6p": 1, "the rest": 3}, "shares_within_0.3_eV_of_the_conduction_band_bottom_percent": {"Cu 3d": 62, "O 2p": 24, "Bi 6s": 1, "La 4f": 1, "La 5d": 1, "the rest": 11}, "shares_of_the_highest_filled_state_percent": {"O 2p": 72, "Bi 6s": 13, "Cu 3d": 9, "La 4f": 1, "the rest": 3}, "shares_of_the_lowest_empty_state_percent": {"Cu 3d": 60, "O 2p": 24, "Bi 6s": 2, "La 4f": 1, "the rest": 12}}, "ground_state": {"method": "r²SCAN+U", "program": "our DFT code", "energy_above_hull_meV_per_atom": 83, "magnetic_order": "antiferromagnetic"}, "notes_on_the_results": {"notes": ["The highest energy at which Ba 5p holds most of the states is −11.53 eV, and the next band begins 0.30 eV above that.", "The remaining notes are on the crystal's structure and ground state.", "The electrons with a U may settle in several states, and this is the lowest that a search found in this cell."]}, "run_times": {"this_property": ["Our DFT code, r²SCAN+U single point with density of states, 2 runs (18 atoms, 6×6×6 k-mesh, 10×10×10 k-mesh for the density of states, spin-polarised): 3.0 to 3.4 min each on 16 vCPUs (Intel Xeon).", "Of these, the runs added for the analysis of the shells (methods run: r²SCAN+U) used 48 vCPU-minutes.", "Of these, the runs added for the analysis of the band edges (methods run: r²SCAN+U) used 54 vCPU-minutes.", "A calculation may also rest on runs that weren't added for it."]}}